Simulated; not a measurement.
{"formula": "RbK2CrH6", "space_group": "Fm-3m", "property": "effective masses", "method": {"name": "r²SCAN without spin–orbit coupling or phonons, as the bare bands' conductivity masses, averaged over each edge's carriers at 300 K", "program": "The DFT code and BoltzTraP2 26.3.1", "known_error": "We have no test on magnets or on bands as narrow as its holes', whose masses depend strongly on the functional, and whose real carriers often hop as small polarons."}, "notes": ["The distance to the next band is the least at one k-point, among the states within 0.1 eV of the edge.", "The masses are averaged over magnetic domains.", "The moments are held in their order, which a real crystal may have lost at 300 K. Another order, even of nearly the same energy, can halve or double a heavy mass.", "Values are capped at 50 mₑ. A heavier mass is only rough, and the interpolation's noise can make it far too light.", "The remaining notes are on the crystal's structure and ground state.", "r²SCAN can choose the wrong magnetic order, or give one to a crystal that really has none."], "caution": "The crystal's structure or ground state is in some doubt; see the notes after the results.", "structure": {"cell": {"a": 8.668}, "sites": [["Rb", "4a", 0, 0, 0], ["K", "8c", 0.25, 0.25, 0.25], ["Cr", "4b", 0.5, 0.5, 0.5], ["H", "24e", 0.3004, 0, 0]], "relaxed_in": "r²SCAN", "starting_structure": "a calculated one from the Alexandria database"}, "values": {"electron_mass_mₑ": 0.96, "electron_density_of_states_mass_mₑ": 2.0, "effective_density_of_conduction_states_at_300_K_per_cm3": 7e+19, "distance_to_the_next_conduction_band_of_its_spin_eV": 0.41, "hole_mass_mₑ": "over 50", "hole_density_of_states_mass_mₑ": "over 50", "distance_to_the_next_valence_band_of_its_spin_eV": 0.0}, "ground_state": {"method": "r²SCAN", "program": "dft", "energy_above_hull_meV_per_atom": 32, "magnetic_order": "antiferromagnetic"}, "notes_on_the_results": {"notes": ["Holes: 130 mₑ in all directions. Their density-of-states mass, with all bands and valleys, is 51 mₑ. At the edge's own wavevector, the next band of its spin lies 0.01 eV lower. Among the states within 0.1 eV of the edge, that vertical distance falls to zero.", "The magnetic cell is twice as large as the crystal's primitive cell. That folds the bands, so the next band can be the same one, brought from another wavevector.", "The remaining notes are on the crystal's structure and ground state.", "Without a U, the gap in r²SCAN of a compound with moments on an open d shell can be several times too narrow."]}, "run_times": {"this_property": ["r²SCAN single point with band energies, 6 runs (20 atoms, 108 k-points, spin-polarised): from 9 s (bands at 1 k-point) to 55 s (bands at 320 k-points) on 16 vCPUs (Intel Xeon), summing to 3.2 min.", "BoltzTraP2, band interpolation and Boltzmann transport (20 atoms, 10 bands, 286 irreducible k-points): 5 s on 4 vCPUs (AMD EPYC).", "Together these used 51 vCPU-minutes."]}}